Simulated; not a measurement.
{"material": "amorphous SiO₂/largely crystalline HfO₂ with an oxide layer of 50% Mg and 50% Po, at 10.9×10¹⁴ cations/cm²", "family": "thinner and thicker dipole layers between amorphous silica and largely crystalline hafnia", "design": {"dopant": "Mg", "codopant": "Po", "share": 50, "cations": 12}, "added_cations_1e14_per_cm2": {"Mg": 5.44, "Po": 5.44}, "method": "Learned potentials made this structure. NEP89 quenched the two films, and PET-MAD relaxed them, and then, with every mass set to 25 u, melted the middle of the stack at 5000 K, held it at 3200 K for 4.5 ps, cooled it to 1400 K in 9 ps and then to 100 K, and relaxed it. r²SCAN at 500 eV (PAW, Γ point, dipole correction) then relaxed it for up to 12 steps, towards 0.12 eV/Å. Atoms tagged 0 stayed where the potentials put them, and those tagged 2 moved as one body. The undoped stacks' and crystalline oxides' values were calculated beforehand in the DFT code, with the same PAW files. A threshold shift is the vacuum step of a blank, which is the same stack with a layer of HfO₂, less this stack's. The blank's layer has as many cations as this one. What HSE06 adds to the blank is taken from a blank with eight. No cell was tested for whether bonds still join the silica to the hafnia.", "check_against_measurements": "At this dose the method failed its check. With La, Al and Y, mean shifts from the blank were 0.37 V off, where predicting no shift gives 0.29, though the three came out in the measured order. From the stack with no layer, which wasn't the check's zero, they were 0.20 V off. The measured values were interpolated or scaled from other doses, and the other elements and quantities are unchecked at this one. Measured with Mg alone, in other stacks: −0.2 V (Ritzenthaler et al., ICICDT 2015) and −0.5 V (Sato et al., VLSI Symposium 2008), both at unknown doses. No measured shift was compared for Po.", "limits": "There is no silicon channel, gate metal or fixed charge, and the layer was put at the interface by hand. The potentials have no explicit long-range electrostatics. PET-MAD's energies favour large dipoles more than r²SCAN's do, so it probably exaggerates differences between layers. The slab's free faces can set its gap. The melt's height is fixed by an assumed volume for each oxide, which the added thickness mostly repeats.", "note": "This is one small glass. Its step scatters from glass to glass by 0.6 to 1.2 V, depending on the layer, so only the mean of many is a prediction. A state's shares are as the DFT code divides it among the atoms, and another division would give other shares.", "zero_of_the_shifts": "The blank only adds HfO₂ to HfO₂, which should shift nothing, yet its vacuum step lies 0.41 ± 0.05 V from that of the stack with no layer, for an unknown cause. So the zero of these shifts is unsure by about that much, and those from the blank were mostly more negative than the measured ones.", "threshold_shift_of_all_cells_V": {"mean": -0.661, "standard_error": 0.072, "cells": 127, "mean_from_the_stack_with_no_layer": -0.252}, "r2SCAN": {"vacuum_step_hafnia_less_silica_eV": -2.713, "slab_gap_eV": 1.978, "highest_filled_state_shares": {"Si": 0.04, "O": 0.94, "Hf": 0.0, "Po": 0.0, "Mg": 0.01}, "lowest_empty_state_shares": {"Si": 0.02, "O": 0.44, "Hf": 0.02, "Po": 0.52, "Mg": 0.0}, "threshold_shift_V": 1.099, "largest_force_left_eV_per_angstrom": 0.151, "dopants": {"Mg": {"effective_coordination_number": 4.54, "oxygen_bond_angstrom": 2.033, "share_of_its_oxygens_on_Si": 0.78, "share_of_its_oxygens_on_Hf": 0.13}, "Po": {"effective_coordination_number": 4.19, "oxygen_bond_angstrom": 2.104, "share_of_its_oxygens_on_Si": 0.4, "share_of_its_oxygens_on_Hf": 0.48}}, "Si_O_Si_bridges": 38, "oxygens_on_one_Si": 20, "O_O_bonds": 0}, "structure_from_the_learned_potentials": {"cell_angstrom": [10.5, 10.5, 30.0], "elements": "Si O Si O O Si Si O Si O O O O Si O Si O O O O Si O Si O O Si Si Si O O O O Si O O Si O O O Si O O O Si O Si O O O O O O O Si Si O O O O O O O Si Si Si O Si O O Si O O Hf Hf Hf Hf Hf O O O Hf Hf O Hf Hf O O O O O O Hf O O O O O O Hf Hf O Hf O O O O O O Hf O O O Hf O Hf O Hf Hf O O O O O Hf O Hf O O O O O Hf Hf O Hf Hf O O O O O O O O O Po Po Mg O Po Mg Po O O Mg O O O Mg O O O Mg O O O Mg Po O O O O Po O", "tags": "111100101001000000000101111000010101001010100010101100110001111111110011222122222111221121121212111112121112121222121121221212121221122121112122111111111111111111111111111111", "positions_angstrom": [[6.804, 4.737, 9.074], [8.4, 7.689, 16.925], [7.036, 8.137, 16.091], [6.069, 6.474, 12.553], [0.617, 8.298, 5.752], [5.634, 7.336, 8.433], [5.556, 2.478, 13.023], [6.863, 6.361, 8.882], [10.206, 7.625, 11.076], [8.092, 10.269, 7.828], [0.619, 5.64, 5.888], [4.961, 7.836, 9.78], [3.835, 1.949, 5.262], [0.667, 4.243, 6.718], [4.625, 6.351, 7.607], [8.202, 0.136, 6.234], [4.425, 3.103, 7.503], [7.179, 9.641, 5.422], [0.771, 4.534, 8.316], [8.822, 2.155, 8.463], [4.677, 1.736, 8.342], [5.394, 4.266, 9.629], [8.435, 2.931, 7.096], [1.256, 0.96, 9.81], [5.978, 1.182, 12.06], [2.367, 6.589, 11.661], [2.502, 1.582, 10.671], [1.352, 7.004, 6.348], [7.817, 1.752, 6.111], [5.42, 7.312, 5.26], [9.778, 3.491, 6.396], [0.243, 8.99, 10.34], [3.579, 0.453, 5.905], [8.494, 2.233, 11.854], [2.006, 3.444, 6.285], [5.508, 7.245, 13.782], [9.753, 10.49, 5.754], [1.272, 7.04, 7.981], [6.99, 7.336, 14.676], [5.799, 8.831, 5.827], [5.012, 8.812, 13.668], [2.869, 7.014, 5.799], [2.723, 9.286, 9.465], [7.788, 0.97, 8.877], [6.238, 1.427, 8.666], [0.658, 9.84, 6.25], [7.909, 4.333, 10.238], [2.009, 0.063, 5.695], [0.872, 7.019, 12.101], [0.725, 9.852, 7.859], [7.86, 0.312, 10.383], [5.732, 7.712, 16.949], [3.978, 0.544, 7.483], [3.627, 3.347, 6.108], [9.742, 4.184, 14.012], [2.856, 0.443, 11.785], [5.976, 8.555, 7.42], [4.214, 4.76, 5.509], [7.401, 4.099, 7.619], [3.123, 5.386, 12.351], [8.875, 7.804, 11.865], [3.885, 1.681, 9.744], [7.913, 3.731, 11.714], [0.966, 5.942, 9.107], [7.627, 0.846, 11.915], [4.058, 2.826, 13.206], [1.204, 9.885, 9.397], [10.18, 6.429, 9.928], [4.566, 9.791, 5.344], [4.319, 6.324, 6.004], [7.359, 2.016, 16.724], [2.287, 5.955, 10.093], [6.966, 4.504, 23.208], [9.553, 2.75, 24.306], [4.303, 9.753, 24.299], [5.354, 6.236, 20.61], [9.555, 9.75, 24.304], [8.406, 1.004, 24.732], [5.557, 6.251, 22.723], [2.835, 6.252, 22.919], [1.719, 4.504, 23.21], [2.826, 7.94, 19.214], [8.347, 4.747, 17.215], [0.099, 2.791, 20.582], [9.552, 6.249, 24.306], [5.597, 4.506, 24.683], [6.723, 8.061, 21.09], [1.472, 4.484, 21.021], [0.346, 8.005, 24.672], [6.188, 1.952, 14.479], [9.345, 6.339, 18.964], [1.719, 8.004, 23.203], [9.459, 1.063, 20.584], [8.405, 4.504, 24.734], [6.816, 6.263, 19.223], [0.346, 4.499, 24.68], [4.175, 0.968, 21.028], [9.243, 9.527, 18.99], [4.284, 6.006, 16.836], [2.829, 1.064, 19.602], [1.503, 2.678, 19.099], [6.968, 7.998, 23.204], [9.533, 0.698, 16.759], [2.832, 2.755, 22.922], [4.192, 7.992, 20.72], [4.096, 6.322, 18.893], [3.898, 9.862, 18.958], [0.308, 2.746, 22.724], [7.984, 4.572, 19.401], [8.087, 6.249, 22.912], [6.714, 4.513, 21.095], [5.554, 2.761, 22.723], [6.97, 1.003, 23.204], [2.832, 9.754, 22.911], [7.983, 8.027, 19.432], [5.595, 1.005, 24.671], [5.394, 9.777, 20.618], [10.484, 9.767, 20.542], [8.406, 7.996, 24.732], [5.588, 4.554, 16.937], [8.082, 2.755, 22.918], [3.156, 8.007, 24.729], [6.649, 0.962, 21.022], [4.303, 2.755, 24.309], [1.484, 8.202, 20.821], [1.717, 1.003, 23.205], [6.537, 9.503, 18.948], [3.156, 1.002, 24.73], [4.092, 10.193, 15.847], [0.305, 9.754, 22.719], [5.597, 8.004, 24.675], [2.755, 4.403, 19.197], [5.393, 2.722, 20.622], [3.155, 4.506, 24.74], [4.304, 6.254, 24.308], [0.164, 6.273, 20.606], [5.555, 9.749, 22.716], [9.348, 2.931, 18.865], [6.948, 9.75, 15.926], [1.433, 0.96, 21.081], [0.312, 6.248, 22.726], [1.128, 9.618, 15.644], [0.346, 0.998, 24.678], [8.079, 9.75, 22.922], [4.002, 2.608, 19.062], [3.028, 8.69, 15.084], [6.991, 3.715, 15.704], [3.774, 4.413, 10.626], [9.281, 5.606, 14.813], [4.154, 9.407, 10.899], [2.394, 3.702, 12.994], [0.995, 0.678, 16.862], [1.554, 6.262, 19.145], [9.455, 4.558, 20.789], [7.998, 6.569, 12.938], [6.81, 2.892, 19.18], [3.2, 7.963, 11.928], [2.277, 3.097, 11.107], [8.312, 1.005, 15.115], [6.474, 3.723, 12.485], [1.315, 10.202, 18.715], [9.429, 7.961, 20.925], [5.241, 9.615, 17.398], [7.878, 0.087, 13.32], [4.222, 4.52, 20.677], [0.78, 3.945, 13.936], [5.968, 10.408, 14.268], [9.761, 6.129, 16.796], [8.966, 2.932, 14.718], [2.954, 7.815, 17.01], [4.36, 6.638, 14.833], [8.908, 4.674, 12.628], [8.149, 1.256, 18.677], [2.816, 4.752, 17.238]]}, "structure_after_r2SCAN": {"cell_angstrom": [10.5, 10.5, 30.0], "elements": "Si O Si O O Si Si O Si O O O O Si O Si O O O O Si O Si O O Si Si Si O O O O Si O O Si O O O Si O O O Si O Si O O O O O O O Si Si O O O O O O O Si Si Si O Si O O Si O O Hf Hf Hf Hf Hf O O O Hf Hf O Hf Hf O O O O O O Hf O O O O O O Hf Hf O Hf O O O O O O Hf O O O Hf O Hf O Hf Hf O O O O O Hf O Hf O O O O O Hf Hf O Hf Hf O O O O O O O O O Po Po Mg O Po Mg Po O O Mg O O O Mg O O O Mg O O O Mg Po O O O O Po O", "tags": "111100101001000000000101111000010101001010100010101100110001111111110011222122222111221121121212111112121112121222121121221212121221122121112122111111111111111111111111111111", "positions_angstrom": [[6.859, 4.749, 9.06], [8.852, 8.113, 16.677], [7.439, 8.533, 15.917], [6.34, 6.608, 12.526], [0.617, 8.298, 5.752], [5.634, 7.336, 8.433], [5.818, 2.728, 12.992], [6.863, 6.361, 8.882], [10.353, 7.691, 11.098], [8.092, 10.269, 7.828], [0.619, 5.64, 5.888], [5.008, 7.862, 9.794], [3.835, 1.949, 5.262], [0.667, 4.243, 6.718], [4.625, 6.351, 7.607], [8.202, 0.136, 6.234], [4.425, 3.103, 7.503], [7.179, 9.641, 5.422], [0.771, 4.534, 8.316], [8.822, 2.155, 8.463], [4.677, 1.736, 8.342], [5.502, 4.209, 9.689], [8.435, 2.931, 7.096], [1.327, 0.989, 9.84], [6.243, 1.365, 12.135], [2.53, 6.685, 11.613], [2.563, 1.607, 10.72], [1.352, 7.004, 6.348], [7.817, 1.752, 6.111], [5.42, 7.312, 5.26], [9.778, 3.491, 6.396], [0.365, 9.038, 10.347], [3.579, 0.453, 5.905], [8.756, 2.37, 11.692], [2.006, 3.444, 6.285], [5.819, 7.578, 13.618], [9.753, 10.49, 5.754], [1.272, 7.04, 7.981], [7.282, 7.69, 14.546], [5.799, 8.831, 5.827], [5.362, 9.134, 13.373], [2.869, 7.014, 5.799], [2.796, 9.333, 9.406], [7.788, 0.97, 8.877], [6.238, 1.427, 8.666], [0.658, 9.84, 6.25], [8.065, 4.453, 10.154], [2.009, 0.063, 5.695], [1.045, 7.097, 12.103], [0.725, 9.852, 7.859], [7.934, 0.356, 10.388], [6.158, 8.21, 16.843], [3.978, 0.544, 7.483], [3.627, 3.347, 6.108], [10.005, 4.386, 13.924], [2.954, 0.483, 11.838], [5.976, 8.555, 7.42], [4.214, 4.76, 5.509], [7.401, 4.099, 7.619], [3.308, 5.489, 12.295], [9.067, 7.949, 11.936], [3.928, 1.678, 9.77], [8.201, 3.875, 11.614], [1.004, 5.946, 9.109], [7.886, 1.009, 11.872], [4.31, 3.039, 13.115], [1.275, 9.93, 9.364], [10.267, 6.457, 9.995], [4.566, 9.791, 5.344], [4.319, 6.324, 6.004], [7.632, 2.24, 16.743], [2.363, 5.989, 10.069], [7.574, 5.114, 23.021], [10.162, 3.361, 24.119], [4.911, 10.364, 24.112], [5.92, 6.829, 20.423], [10.164, 10.361, 24.117], [9.015, 1.615, 24.545], [6.165, 6.862, 22.536], [3.443, 6.863, 22.732], [2.328, 5.114, 23.023], [3.373, 8.513, 19.01], [8.782, 5.162, 17.093], [0.656, 3.372, 20.417], [10.161, 6.86, 24.119], [6.205, 5.117, 24.496], [7.318, 8.67, 20.888], [2.041, 5.073, 20.839], [0.955, 8.616, 24.485], [6.394, 2.265, 14.495], [9.9, 6.877, 18.741], [2.328, 8.615, 23.016], [10.05, 1.612, 20.533], [9.013, 5.114, 24.547], [7.366, 6.836, 19.038], [0.954, 5.11, 24.493], [4.786, 1.562, 20.804], [9.762, 10.147, 18.854], [4.725, 6.512, 16.672], [3.388, 1.654, 19.394], [2.026, 3.259, 18.915], [7.577, 8.609, 23.017], [10.006, 1.185, 16.642], [3.44, 3.366, 22.736], [4.78, 8.594, 20.514], [4.609, 6.864, 18.742], [4.46, 10.454, 18.745], [0.916, 3.356, 22.537], [8.551, 5.121, 19.254], [8.695, 6.86, 22.725], [7.282, 5.121, 20.93], [6.162, 3.372, 22.536], [7.578, 1.614, 23.018], [3.44, 10.365, 22.724], [8.564, 8.578, 19.235], [6.204, 1.616, 24.484], [5.94, 10.341, 20.414], [11.085, 10.349, 20.372], [9.014, 8.607, 24.545], [5.963, 5.028, 16.747], [8.69, 3.366, 22.731], [3.764, 8.618, 24.542], [7.292, 1.551, 20.755], [4.911, 3.366, 24.122], [2.084, 8.819, 20.654], [2.325, 1.614, 23.018], [7.105, 10.111, 18.746], [3.764, 1.612, 24.543], [4.631, 10.598, 15.563], [0.913, 10.365, 22.532], [6.205, 8.614, 24.488], [3.278, 4.996, 19.052], [5.91, 3.367, 20.44], [3.764, 5.117, 24.553], [4.913, 6.865, 24.121], [0.711, 6.851, 20.428], [6.164, 10.36, 22.529], [9.834, 3.446, 18.816], [7.398, 10.141, 15.738], [2.051, 1.558, 20.901], [0.92, 6.859, 22.538], [1.625, 10.22, 15.487], [0.954, 1.609, 24.491], [8.687, 10.361, 22.735], [4.524, 3.232, 18.893], [3.422, 9.172, 14.908], [7.291, 3.873, 15.65], [3.838, 4.444, 10.57], [9.513, 5.85, 14.638], [4.242, 9.492, 10.793], [2.594, 3.835, 12.973], [1.426, 1.268, 16.683], [2.09, 6.871, 18.992], [10.025, 5.159, 20.657], [8.256, 6.648, 12.952], [7.291, 3.51, 19.006], [3.358, 8.068, 11.904], [2.346, 3.131, 11.152], [8.675, 1.188, 15.096], [6.826, 3.91, 12.502], [1.847, 10.812, 18.532], [10.011, 8.528, 20.721], [5.802, 10.209, 17.167], [8.223, 0.342, 13.291], [4.778, 5.122, 20.541], [1.045, 4.122, 14.037], [6.275, 10.716, 14.09], [10.119, 6.494, 16.544], [9.176, 3.165, 14.622], [3.384, 8.366, 16.854], [4.647, 7.114, 14.706], [9.258, 4.796, 12.485], [8.59, 1.731, 18.796], [3.207, 5.333, 17.096]]}, "run_times": ["melt and quench of 2 cells with the learned potential PET-MAD, 64 runs (174 atoms): 2,159 to 5,844 s each on 4 vCPUs (AMD EPYC, Intel Xeon).", "r²SCAN relaxation, 128 runs (174 atoms): 508 to 2,954 s each on 16 vCPUs (AMD EPYC, Intel Xeon).", "HSE06 single point, 4 runs (174 atoms): 959 to 1,443 s each on 16 vCPUs (AMD EPYC)."]}